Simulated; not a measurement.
{"formula": "Rb2BeO2", "space_group": "C2/m", "property": "electric field gradients and quadrupole couplings", "method": {"name": "r²SCAN", "program": "dft", "known_error": "In our tests on 74 crystals, 83 quadrupole couplings of various elements lay typically 10% from the measured ones, and within 25% four times in five, though small ones can be far off."}, "notes": ["The gradients are for atoms at rest. Vzz is the tensor's principal value of largest size. A coupling is the size of eQVzz/h, for the isotope's tabulated quadrupole moment Q (Stone, IAEA, INDC(NDS)-0833, 2021). A site's number counts its element's sites in the structure's order.", "The remaining notes are on the crystal's structure and ground state.", "The gap in r²SCAN is typically 20 to 30% too narrow, by our tests."], "caution": "Some of these results are doubtful; see the notes after them.", "structure": {"cell": {"a": 11.849, "b": 5.505, "c": 8.414, "beta": 133.51}, "sites": [["Rb", "4i", 0.1226, 0, 0.4498], ["Rb", "4i", 0.279, 0, 0.1856], ["Be", "4i", 0.4705, 0, 0.8543], ["O", "4i", 0.3618, 0, 0.9046], ["O", "4i", 0.4227, 0, 0.6369]], "relaxed_in": "r²SCAN", "starting_structure": "a calculated one from the Open Quantum Materials Database"}, "values": {"sites": {"Rb1": {"Vzz_1e21_V_per_m2": 10.0, "asymmetry": 0.99, "isotope": "87Rb", "quadrupole_coupling_size_MHz": 32.4, "highest_NQR_line_MHz": 18.6}, "Rb2": {"Vzz_1e21_V_per_m2": -2.81, "asymmetry": 0.09, "Vzz_axis": "at 18° to its shortest bond (to O)", "isotope": "87Rb", "quadrupole_coupling_size_MHz": 9.07, "highest_NQR_line_MHz": 4.54}, "Be": {"Vzz_1e21_V_per_m2": 1.17, "asymmetry": 0.51, "isotope": "9Be", "quadrupole_coupling_size_MHz": 1.5, "highest_NQR_line_MHz": 0.782}, "O1": {"Vzz_1e21_V_per_m2": 1.33, "asymmetry": 0.74, "isotope": "17O", "quadrupole_coupling_size_MHz": 0.823, "highest_NQR_line_MHz": 0.227}, "O2": {"Vzz_1e21_V_per_m2": -2.38, "asymmetry": 0.4, "isotope": "17O", "quadrupole_coupling_size_MHz": 1.48, "highest_NQR_line_MHz": 0.43}}}, "ground_state": {"method": "r²SCAN", "program": "dft", "energy_above_hull_meV_per_atom": 13, "magnetic_order": "none"}, "notes_on_the_results": {"notes": ["Where the asymmetry is near 1, Vzz's sign and axis say little.", "The remaining notes are on the crystal's structure and ground state.", "The crystal lies 13 meV per atom above another structure of this formula, one built by analogy with a form of K₂BeO₂, in space group P2_1/c."]}, "run_times": {"this_property": ["r²SCAN single point with electric field gradients (10 atoms, 245 k-points): 6 s on 4 vCPUs (AMD EPYC)."]}}